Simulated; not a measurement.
{"formula": "CaNiCu", "space_group": "Cm", "property": "relaxed structure and formation energy", "method": {"name": "r²SCAN", "program": "dft", "known_error": "On alloys and other crystals with few anions or none in our tests, it missed measured formation enthalpies by 0.05 eV per atom and volumes by 1.5% on average. Its competing phases and elements may have used any of our builds. Put on one zero, their energies agreed within 0.13 meV per atom in nine of ten, but about one magnetic run in fifty ended in another state."}, "notes": ["A learned potential took the relaxation's first steps, and DFT finished it. No distortion of lower symmetry was looked for, except any that an order of spins or orbitals brings, so the crystal may be unstable against one.", "The hull is built from a list of measured and predicted phases of these elements, in the same method. Most of those were relaxed by a learned potential and then loosely by DFT, which in a few left the potential's cell as it was.", "In our tests the cohesive energies of 22 transition metals missed by 0.4 eV per atom on average, and a compound carries its elements' errors in proportion.", "The states at the Fermi level are averaged over about 0.1 eV.", "A label such as Ca1 counts that element's sites, in the structure's order.", "The formation energy is relative to fcc Ca, ferromagnetic fcc Ni and fcc Cu."], "structure": {"cell": {"a": 9.918, "b": 4.052, "c": 5.079, "beta": 92.37}, "sites": [["Ca", "2a", 0, 0, 0], ["Ca", "2a", 0.4223, 0, 0.4999], ["Ni", "2a", 0.1519, 0, 0.5157], ["Ni", "2a", 0.7079, 0, 0.7452], ["Cu", "2a", 0.2703, 0, 0.9886], ["Cu", "2a", 0.7077, 0, 0.2507]], "relaxed_in": "r²SCAN", "before_relaxation": {"source": "a calculated one from the Alexandria database", "space_group": "Cm", "cell": {"a": 9.978, "b": 4.088, "c": 5.162, "beta": 92.52}, "sites": [["Ca", "2a", 0, 0, 0], ["Ca", "2a", 0.4203, 0, 0.4999], ["Ni", "2a", 0.1477, 0, 0.5154], ["Ni", "2a", 0.7075, 0, 0.7446], ["Cu", "2a", 0.2722, 0, 0.987], ["Cu", "2a", 0.7066, 0, 0.2507]]}}, "values": {"formation_energy_eV_per_atom": -0.079, "energy_above_hull_meV_per_atom": 38, "cohesive_energy_eV_per_atom": 3.62, "band_gap_eV": 0.0, "states_at_fermi_level_per_eV_per_atom": 0.49, "unenhanced_sommerfeld_coefficient_mJ_per_K2_per_mol_of_atoms": 1.15, "density_g_per_cm3": 5.29, "volume_Å3_per_atom": 16.99, "magnetic_order": "none", "dimensions_of_bonding": 3, "is_polar": true, "nearest_neighbours_Å": {"Ni–Ni": 2.39, "Ni–Cu": 2.44, "Ca–Cu": 2.68, "Ca–Ni": 2.69}, "neighbours": {"Ca1": "6 Cu (1 at 2.68 and 5 at 3.05 to 3.21 Å), 5 Ni at 2.94 to 3.20 Å and 4 Ca (2 at 3.31 and 2 at 3.36 Å)", "Ca2": "6 Ni (1 at 2.69, 3 at 3.05 and 2 at 3.22 Å), 5 Cu at 2.95 to 3.16 Å and 4 Ca (2 at 3.31 and 2 at 3.36 Å)", "Ni1": "2 Ni at 2.39 Å, 4 Cu (2 at 2.51, 1 at 2.63 and 1 at 2.97 Å) and 5 Ca at 2.69 to 3.05 Å", "Ni2": "2 Ni at 2.39 Å, 4 Cu (2 at 2.44, 1 at 2.51 and 1 at 2.57 Å) and 6 Ca at 3.05 to 3.22 Å [icosahedron]", "Cu1": "4 Ni (2 at 2.44, 1 at 2.63 and 1 at 2.97 Å), 2 Cu at 2.52 Å and 5 Ca at 2.68 to 3.05 Å", "Cu2": "4 Ni (3 at 2.51 and 1 at 2.57 Å), 2 Cu at 2.52 Å and 6 Ca at 3.12 to 3.21 Å [distorted icosahedron]"}, "lowest_mixture_of_other_formulas": [{"formula": "CaNi2", "space_group": "Fd-3m", "share_of_atoms": 0.5, "formation_energy_eV_per_atom": -0.121, "structure_is_from": "the Materials Project"}, {"formula": "CaCu5", "space_group": "P6/mmm", "share_of_atoms": 0.25, "formation_energy_eV_per_atom": -0.115, "structure_is_from": "the Materials Project"}, {"formula": "CaCu", "space_group": "P2_1/m", "share_of_atoms": 0.25, "formation_energy_eV_per_atom": -0.108, "structure_is_from": "the Materials Project"}], "energy_above_that_mixture_meV_per_atom": 38}, "notes_on_the_results": {"notes": ["Another structure of this formula, one from OQMD in space group Imma, lies 31 meV per atom below the crystal. That structure has a formation energy of −0.109 eV per atom and 15.8 Å³ per atom, and is listed with 6 atoms in its primitive cell. On its own mesh of k-points, that structure's gap is zero in r²SCAN.", "No lower state came from starting with parallel or opposed spins."]}, "run_times": {"relaxation_and_ground_state": ["The learned potential PET-OMat, first guess at the structure, which DFT may not use (6 atoms): 12 s on 4 vCPUs (Intel Xeon).", "r²SCAN single point, 7 runs (6 atoms): from 12 s (320 k-points, light settings) to 41 s (320 k-points, spin-polarised, light settings) on 4 vCPUs, summing to 3.1 min.", "r²SCAN single point, 4 runs (12 atoms, 160 k-points, spin-polarised, light settings): 12 to 27 s each on 16 vCPUs, summing to 79 s.", "r²SCAN relaxation, 2 runs (6 atoms): 16 s (384 k-points, 5 steps) and 18 s (900 k-points, 4 steps) on 16 vCPUs (Intel Xeon).", "r²SCAN single point with band energies (6 atoms, 480 k-points, bands at 578 k-points): 9 s on 16 vCPUs (AMD EPYC).", "Together these used 46 vCPU-minutes."]}}